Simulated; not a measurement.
{"guest": "H", "face": "CsCl-type RuSi(110)", "about": "H in place of Ru, from the face inwards. That bears on whether it gathers at the face of a growing film of RuSi, or is buried in it. The face was cut from the crystal with a = 2.93 Å, with Ru and Si outermost.", "method": "Plane-wave PAW DFT in VASP 6.6.1, with its usual datasets at 450 eV. rev-vdW-DF2 made the structures, from the proposals of the learned potential PET-MAD. RPBE, BEEF-vdW and r²SCAN+rVV10 are single points on those, with all lengths scaled to each one's own lattice. The face is an ideal one, in a small cell with no other defect, and energies are electronic unless they say otherwise. The slab is Ru36Si36, 10.4 Å thick with its lowest 24 atoms held, in a cell of 0.73 nm² by 23.9 Å. Its k-mesh is 3×3 for structures and 4×4 shifted for energies, which are extrapolated from a Gaussian smearing of 0.2 eV, and have a dipole correction. The slab's runs have no spin, and each state was tested for a magnet from one start in rev-vdW-DF2. Against rev-vdW-DF2's, lengths are +0.6% in RPBE, +0.3% in BEEF-vdW, -0.6% in r²SCAN+rVV10. The guest is counted from ½ H2, in the gas, and the atom that it replaces from solid Ru, which needn't be in equilibrium with this compound.", "search": "One Ru atom was replaced in each of 3 of its planes. At each site, PET-MAD relaxed 32 starts up to 1.5 Å off the site, and DFT the lowest one or two that stayed within 2.4 Å of it and left the other atoms on theirs. Any structure in which whole planes of the film had slid was set aside, even if lower, since these values are for the unfaulted film. The guest may be lower between the atoms, on top of the face, or where a neighbour has filled the site, none of which is sought here, and nor is any barrier.", "known_errors": ["Our check against measurements, mostly quoted ones, had only lone atoms in pure metals, with no halogen and only two on a lattice site. It added the interstitials' zero-point energies. For the deepest H's energy against the enthalpy of solution in the bulk, in 14 cases (H), rev-vdW-DF2 was off by a mean 0.11 eV (24% of their mean size), and by 21% in the changes between them, which met our mark. The first figure is 42% in RPBE, 52% in BEEF-vdW and 23% in r²SCAN+rVV10. For the face's state against the deepest, beside the enthalpy of segregation, in 15 cases (C, S, Si and H), rev-vdW-DF2 was off by a mean 0.29 eV (23% of their mean size), and by 56% in the changes between them, which missed our mark. The first figure is 25% in RPBE, 25% in BEEF-vdW and 30% in r²SCAN+rVV10. Those on a lattice site were off by 0.70 eV (50%) and 0.75 eV (79%), against measurements that we had marked beforehand as weak.", "In random samples, the differences between a case's states and tops moved by a mean 0.01 eV (1% of their mean size) and at most 0.10 eV, in 174 cases, with two more k-points each way in rev-vdW-DF2. Lone atoms' formation energies then moved by a mean 0.01 eV (1% of their mean size) and at most 0.14 eV, in 171 cases. The Bader charges' grid wasn't tested.", "Our DFT code, a second code with its own datasets, differed on the energies between states and tops by a mean 0.02 eV (1% of their mean size) and at most 0.14 eV, in 122 cases, and in r²SCAN+rVV10 by a mean 0.02 eV (1% of their mean size) and at most 0.15 eV, in 122 cases. It didn't repeat the formation energies.", "On lattice sites, a larger slab moved those differences in rev-vdW-DF2 by a mean 0.11 eV (13% of their mean size) and at most 0.53 eV, in 18 cases, and the formation energies by a mean 0.09 eV (5% of their mean size) and at most 0.59 eV, in 20 cases.", "Between the atoms, a larger slab moved those differences in rev-vdW-DF2 by a mean 0.08 eV (4% of their mean size) and at most 0.37 eV, in 9 cases, and the formation energies by a mean 0.05 eV (4% of their mean size) and at most 0.20 eV, in 9 cases.", "With three times the starts, on the same potential, 1 of 119 states and 1 of 15 tops were new or over 0.05 eV lower."], "sites": [{"site_under_the_outermost_atoms_Å": 0.2, "the_guest_lies": "at the side of the vacancy, whose own cost these energies include", "formation_energy_eV": {"rev-vdW-DF2": 1.14, "RPBE": 1.34, "BEEF-vdW": 1.48, "r²SCAN+rVV10": 1.33, "range": "0.34 eV, 26% of their mean size", "signs": "agree"}, "energy_over_that_at_4.2_Å_eV": {"rev-vdW-DF2": -1.61, "RPBE": -1.51, "BEEF-vdW": -1.64, "r²SCAN+rVV10": -1.68, "range": "0.17 eV, 11% of their mean size", "signs": "agree"}, "in_rev-vdW-DF2": {"move_off_the_site_Å": 2.22, "height_over_the_clean_face's_outermost_atoms_Å": 0.95, "nearest_neighbours_Å": {"Si": [1.71], "Ru": [1.79]}, "bader_charge_e": -0.43, "largest_move_of_a_film_atom_Å": 0.17, "it_and_its_neighbours_Å": "H 0.00 0.00 0.95; Si -1.33 -0.24 -0.11; Ru 1.17 -0.79 -0.15"}}, {"site_under_the_outermost_atoms_Å": 2.2, "the_guest_lies": "at the side of the vacancy, whose own cost these energies include", "formation_energy_eV": {"rev-vdW-DF2": 2.46, "RPBE": 2.57, "BEEF-vdW": 2.84, "r²SCAN+rVV10": 2.69, "range": "0.38 eV, 14% of their mean size", "signs": "agree"}, "energy_over_that_at_4.2_Å_eV": {"rev-vdW-DF2": -0.29, "RPBE": -0.27, "BEEF-vdW": -0.29, "r²SCAN+rVV10": -0.32, "range": "0.05 eV, 17% of their mean size", "signs": "agree"}, "in_rev-vdW-DF2": {"move_off_the_site_Å": 1.23, "height_over_the_clean_face's_outermost_atoms_Å": -2.05, "nearest_neighbours_Å": {"Ru": [1.64]}, "bader_charge_e": -0.24, "largest_move_of_a_film_atom_Å": 0.15, "it_and_its_neighbours_Å": "H 0.00 0.00 -2.05; Ru -0.55 1.54 -2.22"}}, {"site_under_the_outermost_atoms_Å": 4.2, "the_guest_lies": "at the side of the vacancy, whose own cost these energies include", "formation_energy_eV": {"rev-vdW-DF2": 2.75, "RPBE": 2.85, "BEEF-vdW": 3.13, "r²SCAN+rVV10": 3.01, "range": "0.38 eV, 13% of their mean size", "signs": "agree"}, "in_rev-vdW-DF2": {"move_off_the_site_Å": 1.14, "height_over_the_clean_face's_outermost_atoms_Å": -3.41, "nearest_neighbours_Å": {"Ru": [1.63]}, "bader_charge_e": -0.21, "largest_move_of_a_film_atom_Å": 0.14, "it_and_its_neighbours_Å": "H 0.00 0.00 -3.41; Ru 1.13 0.40 -2.30"}}], "run_times": ["rev-vdW-DF2 single points on a crystal at several volumes in VASP, 2 runs (2 atoms): 370 s each on 16 vCPUs (AMD EPYC).", "RPBE single points on a crystal at several volumes in VASP, 2 runs (2 atoms): 31 to 45 s each on 16 vCPUs (AMD EPYC).", "BEEF-vdW single points on a crystal at several volumes in VASP, 2 runs (2 atoms): 384 to 431 s each on 16 vCPUs (AMD EPYC).", "r²SCAN+rVV10 single points on a crystal at several volumes in VASP, 2 runs (2 atoms): 89 to 132 s each on 16 vCPUs (AMD EPYC).", "a search with the learned potential PET-MAD, 4 runs (72 atoms): 33 to 69 s each on 16 vCPUs (AMD EPYC, Intel Xeon).", "rev-vdW-DF2 relaxation of a slab in VASP, with the learned potential PET-MAD choosing the steps, 8 runs (72 atoms): 852 to 1,312 s each on 16 vCPUs (AMD EPYC, Intel Xeon).", "rev-vdW-DF2 single point on a slab in VASP, with Bader's charges by critic2, 9 runs (72 atoms): 513 to 1,375 s each on 16 vCPUs (AMD EPYC).", "RPBE, BEEF-vdW and r²SCAN+rVV10 single points on a slab in VASP, 4 runs (72 atoms): 2,005 to 4,243 s each on 16 vCPUs (AMD EPYC).", "rev-vdW-DF2 test for spin in VASP, 4 runs (72 atoms): 1,765 to 4,299 s each on 16 vCPUs (AMD EPYC, Intel Xeon).", "rev-vdW-DF2 relaxation of a molecule, and its single points in four functionals, in VASP (2 atoms): 132 s on 16 vCPUs (AMD EPYC)."]}